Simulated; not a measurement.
{"formula": "MnMoO4", "space_group": "C2/m", "property": "relaxed structure and ground state", "method": {"name": "r²SCAN0", "program": "dft", "in_general": "The crystal is relaxed with density functional theory in a plane-wave PAW code, using r²SCAN0, a hybrid of r²SCAN with a quarter of exact exchange, with spin. DFT starts from a learned potential's guess (PET-MAD or PET-OMat) where that lies near the starting structure, and from the starting structure too where the guess goes far. A few collinear magnetic orders are tried wherever a moment survives, and the relaxation keeps the starting symmetry unless such an order lowers it. All this is at 0 K, for perfectly ordered crystals, without zero-point energy, spin–orbit coupling, a Hubbard U or long-range dispersion forces. Here r²SCAN relaxes each crystal first and searches its magnetic orders. r²SCAN0 then relaxes it again on a coarser k-mesh, and its energy is corrected to the usual mesh by the change that r²SCAN shows between the two. In HSE06, where we tested it, that leaves an error of about 2 meV per atom in an insulator, and up to 20 in a metal. Where both functionals give a crystal no moments and a gap of over 0.15 eV, and r²SCAN shows that the coarser mesh displaces its structure, that is corrected in the same way."}, "values": {"volume_Å3_per_atom": 14.19, "density_g_per_cm3": 4.19, "formation_energy_eV_per_atom": -2.165, "band_gap_eV": 4.89, "least_direct_gap_eV": 4.89, "magnetic_order": "antiferromagnetic", "net_spin_moment_μB_per_formula_unit": 0.0, "largest_atomic_spin_moment_μB": 4.23}, "structure": {"cell": {"a": 10.479, "b": 9.489, "c": 7.134, "beta": 106.19}, "sites": [["Mn", "4g", 0, 0.1835, 0], ["Mn", "4i", 0.2058, 0, 0.3626], ["Mo", "4h", 0, 0.2507, 0.5], ["Mo", "4i", 0.2699, 0, 0.9054], ["O", "4i", 0.143, 0, 0.0358], ["O", "4i", 0.2006, 0, 0.6538], ["O", "8j", 0.0417, 0.1536, 0.3109], ["O", "8j", 0.1364, 0.3493, 0.0313], ["O", "8j", 0.1365, 0.3538, 0.606]], "relaxed_in": "r²SCAN0", "starting_structure": "a measured one from the Crystallography Open Database", "before_relaxation": {"space_group": "C2/m", "cell": {"a": 10.469, "b": 9.516, "c": 7.143, "beta": 106.28}, "sites": [["Mn", "4g", 0, 0.183, 0], ["Mn", "4i", 0.2047, 0, 0.3613], ["Mo", "4h", 0, 0.2516, 0.5], ["Mo", "4i", 0.2707, 0, 0.905], ["O", "4i", 0.1413, 0, 0.0365], ["O", "4i", 0.2029, 0, 0.6534], ["O", "8j", 0.0416, 0.1545, 0.3096], ["O", "8j", 0.1355, 0.3496, 0.0302], ["O", "8j", 0.1369, 0.3548, 0.6083]]}}, "measured": ["Measured at an unlisted temperature: a = 10.469 Å, b = 9.516 Å, c = 7.143 Å and β = 106.28° (Abrahams and Reddy, Journal of Chemical Physics 43, 2533, 1965; COD 1527061). The relaxed volume is 0.3% smaller. In the measured cell, the relaxed fractional coordinates put every atom within 0.03 Å of its measured place."], "notes_on_the_results": {"notes": ["Relaxed MnMoO₄: space group C2/m, 24 atoms in the primitive cell, 14.19 Å³ per atom, 4.19 g/cm³", "Neighbours: Mn1 and Mn2 have 6 O at 2.09 to 2.26 Å [MnO₆ octahedron, angles 79 to 99°]. Mo1 and Mo2 have 4 O at 1.72 to 1.82 Å [MoO₄ tetrahedron, angles 106 to 118°]. O1 has 1 Mo at 1.82 Å and 3 Mn (1 at 2.24 and 2 at 2.26 Å). O2, O4 and O5 have 1 Mo at 1.72 to 1.74 Å and 1 Mn at 2.09 to 2.12 Å (Mo–O–Mn 155 to 167°). O3 has 1 Mo at 1.79 Å and 2 Mn at 2.16 and 2.21 Å. The shortest Mn–Mn distance is 3.36 Å and Mn–Mo 3.51 Å.", "Formation energy: −2.165 eV per atom, from antiferromagnetic δ-Mn (space group Im-3m, not its usual form), bcc Mo (space group Im-3m) and O₂ molecules.", "Magnetism: antiferromagnetic, with no net moment. Spins are parallel out to 5.12 Å, and opposed in all of the Mn2–Mn2 pairs at 5.21 Å and in all of the Mn1–Mn1 pairs at 5.39 Å. The moments within atomic spheres, whose radii are about 0.4 of each atom's shortest bond and so grow with it, are Mn1 ±4.23, Mn2 ±4.23, O1 ±0.04 μB. r²SCAN searched the magnetic orders from 22 collinear starts, and its best with opposed spins was then relaxed in r²SCAN0, as were parallel spins. In r²SCAN0 it lies 4.1 meV per Mn below them. In r²SCAN itself, the best order with opposed spins lies 12.9 meV per Mn below parallel spins.", "r²SCAN had relaxed the crystal to 14.14 Å³ per atom.", "Band gap (r²SCAN0): 4.89 eV, direct. That is in the zone of the magnetic cell, which is twice as large as the crystal's primitive cell and folds its bands. On this structure r²SCAN's gap is 2.23 eV, and its least direct gap is 2.25 eV."]}, "run_times": {"this_calculation": ["The learned potential PET-OMat, first guess at the structure, which DFT may not use (24 atoms): 8 s on 4 vCPUs (AMD EPYC).", "r²SCAN single point, 27 runs (spin-polarised): from 8 s (48 atoms, 9 k-points, light settings) to 72 s (48 atoms, 72 k-points) on 16 vCPUs, summing to 10 min.", "r²SCAN single point, 7 runs (24 atoms, spin-polarised): from 18 s to 33 s (both of those: 18 k-points, light settings) on 4 vCPUs (Intel Xeon), summing to 2.7 min.", "r²SCAN relaxation (24 atoms, 32 k-points, spin-polarised, 6 steps): 31 s on 16 vCPUs (Intel Xeon).", "r²SCAN0 single point (48 atoms, 9 k-points, spin-polarised): 86 s on 32 vCPUs (AMD EPYC).", "r²SCAN0 single point (24 atoms, 18 k-points, spin-polarised): 41 s on 16 vCPUs (AMD EPYC).", "PBEsol+U single point, 2 runs (spin-polarised): 12 s (24 atoms, 9 k-points) and 25 s (48 atoms, 4 k-points) on 4 vCPUs (Intel Xeon).", "r²SCAN0 single point (48 atoms, 9 k-points, spin-polarised): 5.0 min on 32 vCPUs (AMD EPYC).", "r²SCAN0 single point (24 atoms, 18 k-points, spin-polarised): 2.3 min on 16 vCPUs (AMD EPYC).", "r²SCAN0 relaxation (48 atoms, 9 k-points, spin-polarised, 6 steps): 4.6 min on 32 vCPUs (AMD EPYC).", "r²SCAN0 relaxation (24 atoms, 18 k-points, spin-polarised, 6 steps): 4.5 min on 16 vCPUs (Intel Xeon).", "r²SCAN single point with band energies, 3 runs (48 atoms, 60 k-points, spin-polarised): from 36 s (bands at 15 k-points) to 89 s (bands at 26 k-points) on 16 vCPUs, summing to 3.0 min.", "r²SCAN0 single point with band energies (48 atoms, 16 k-points, bands at 2 k-points, spin-polarised): 98 s on 32 vCPUs (AMD EPYC).", "Together these used 13 vCPU-hours."]}}